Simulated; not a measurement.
{"defect": "a vacancy of As", "place": "6.8 Å into the In₀.₅Ga₀.₅As from interface 1, the upper As-terminated (001) face of In₀.₅Ga₀.₅As under Al₂O₃", "stack": "Al₂O₃ on As-terminated In₀.₅Ga₀.₅As(001)", "series": ["the As vacancy in a stack of Al₂O₃ on As-terminated In₀.₅Ga₀.₅As(001), by its depth at interface 1, the upper As-terminated (001) face of In₀.₅Ga₀.₅As under Al₂O₃"], "model": "The clean cell has 247 atoms and is 11.8 × 11.7 Å in the plane. It repeats 20 Å of In₀.₅Ga₀.₅As and 12 Å of amorphous Al₂O₃, with no vacuum. The cell is a periodic stack of 20 Å of In₀.₅Ga₀.₅As(001), at its own r²SCAN lattice in the plane, and 12 Å of amorphous Al₂O₃, of about 3.2 g/cm³. The alloy is ordered, with In and Ga in alternate planes that are normal to the interface. The channel's two faces have 13 As–Al and 4 As–H bonds, and 4 As–As between their own atoms. The film has just enough oxygen to close every shell. The learned potentials NEP89 and PET-MAD melted the film and cooled it over about 110 ps, with restraints that kept the faces' chosen bonds, the layers and a small dipole, and kept it from crystallising. It was chosen from several such quenches for a clean gap and a weak field in the channel, in r²SCAN. r²SCAN made and undid 12 defects in it, to let it settle, and relaxed its atoms and its period. A real interface has many local structures, and this is only one model. Its faces' As was allowed to bond to the film's metal but not to O, which sets a large dipole. Seven As atoms there are threefold. In HSE06 the film's bands, and probably its defects' levels with them, lie 1.7 eV lower against the channel than on a cation-terminated (001) face, and the barrier for electrons is 1.1 eV in place of 2.8. Measured barriers are nearer the latter.", "method": "Plane-wave PAW DFT in our DFT code, with waves that fade out about a cutoff of 510 eV and end at 561, the one k-point (¼, ¼, ¼) and 0.01 eV of Gaussian smearing. The meta-GGA r²SCAN and the screened hybrid HSE06 each relaxed all the atoms, at a fixed lattice. The learned potential PET-MAD, which knows no charge, relaxed 70 starts near this site and proposed 22 forms. Rough neutral single points, and then the relaxed states' orbitals, suggested which charges could be stable with the Fermi level between about -0.2 and 1.1 eV on HSE06's scale below. No charge past ±4 was tried, nor past ±2 in a cell that differs from the clean one only by an O atom or an added H. r²SCAN relaxed the likeliest forms, and some that were built by rule, with the charge +3, +2, +1, 0, −1, −2, −3 or −4. In each charge that it held, it also relaxed any new form among the lowest two that another learned potential found from those forms and 32 or more distortions. That search had two rounds, whose starts and forms are counted together, repeats included. The second had more and other distortions, and handed up to twice as many forms to r²SCAN. HSE06 relaxed the lowest of them and further starts, with the charge +3, +2, +1, 0, −1, −2 or −3. Each charge's lowest state was then solved again, in every functional, with a free spin and a search for lower electronic states. A charge counts only if it stays at the defect. Its periodic images are removed by this study's own solution of Komsa and Pasquarello's model, with a Gaussian charge and a fitted dipole between layers of calculated permittivity, lined up at the far atoms. As a check, HSE06 relaxed each state again in a cell of twice the area, without that search. A layer's band edges are calculated apart, in the same functional on a k-mesh, and lined up by the potential at its inner atoms. They are the bulk material's, and lack a thin layer's confinement, though a monolayer's are those of the lone sheet. A crystal's have r²SCAN's shift from spin–orbit coupling, which nothing else has, and a glass's lie in the tails of its bands. No energy has vibrations or temperature.", "known_errors": "Against 10 measured levels of dangling bonds at Si and SiC under SiO₂, HSE06 was 0.58 eV off on average (28% of the gap). That failed our check, as it did no better between like cases than predicting no change. On Si its +1/0 levels were on average 0.31 eV too low (28%), and its 0/−1 levels 0.13 eV too high (12%). On SiC those of a C adatom over a second-layer C, which may not be the measured centre, were 2.01 eV too high (62%). Against 46 measured levels of main-group defects in bulk crystals, placed in the middle of such stacks' channels, HSE06 gave a value for 43, and was 0.13 eV off on average (7% of the gap). That missed our marks, but beat predicting no change between like cases. Against 24 measured levels of transition metals placed likewise, HSE06 was 0.18 eV off on average (13% of the gap). That passed our check. Against 9 measured levels in insulators, which are less surely assigned, HSE06 gave a value for 7, and was 0.54 eV off on average (8% of the insulator's calculated gap), mostly too low. That missed our marks, but beat predicting no change between like cases. Against 36 measured valence offsets at insulators, HSE06 was 0.73 eV off on average (36% of their size), mostly too low. That missed our marks, but beat predicting no change between like cases. HSE06's isotropic hyperfine couplings were a median of 22% from 9 measured ones. That missed our marks, but beat predicting no change between like cases. This stack's HSE06 barrier for holes from In₀.₅Ga₀.₅As into amorphous Al₂O₃, as a mean over its interfaces, is 1.17 eV (44%) over one laboratory's measurement. This stack's HSE06 barrier for electrons from the valence edge of In₀.₅Ga₀.₅As into amorphous Al₂O₃, as a mean over its interfaces, is 1.76 eV (52%) under the median of 2 laboratories' measurements. A 4×4 k-mesh moved r²SCAN's formation energies of seven defects by up to 0.03 eV (about 1%) in a stack on Si that is 12 Å wide, and a Si vacancy's by 0.18 eV (about 5%) in one of 11 Å. The search for forms had one round unless the method says two, and it can miss a lower one, above all in a glass. After one round, a harder search put some charge over 0.1 eV lower in r²SCAN in 18 of 70 random defects, by 0.55 eV on average (19% of those formation energies) and up to 1.3. After two, a third round did so in 8 of 50 others, by 0.47 eV on average (23% of those formation energies) and up to 1.0. A state with fewer than two unpaired electrons had our DFT code's light search for lower electronic states, and its standard one lowered none of 180 such states. In 139 defects, VASP's r²SCAN levels on the same structures differed by 0.02 eV on average (0.8% of the first layer's HSE06 gap).", "notes": ["In HSE06's charge −3 a neighbouring In has moved into the vacant site and left its own, which makes another defect. So a level between such a charge and another joins two different defects.", "In HSE06 these atoms have left their sites in the clean stack, by up to 1.6 Å: in charge −2, In77. The energies and levels of such a charge include that rearrangement.", "A cell of twice the area moves HSE06's energy of charge −3 by +0.30 eV, so the values aren't converged to better than that.", "At a level outside the gap of In₀.₅Ga₀.₅As, one of the two charges would in time give its carrier to those bands. It stays at the defect here, since this thin cell's gap is wider or its own atoms hold it."], "conventions": "Edges, levels and orbitals count from each functional's own valence edge of In₀.₅Ga₀.₅As, where that layer comes nearest to the defect. A formation energy has the Fermi level there, and exchanges atoms with grey As. A solid element has its r²SCAN structure, with rVV10 for As, a dense k-mesh, and no spin unless it's Cr, Mn, Fe, Co or Ni. Atoms keep their numbers in the clean stack. The near atoms' places count from the defect's centre, with z across the layers. Each is at its periodic image nearest that, so a bond may cross the cell's edge. An IAO charge is an atom's charge in our DFT code's intrinsic atomic orbitals. A distortion includes any shift of whole layers against each other, which so small a cell can exaggerate.", "the_site_in_the_clean_stack_in_HSE06": {"atoms": [{"atom": "As66", "bonds_angstrom": ["Ga 2.490", "Ga 2.493", "In 2.628", "In 2.642"], "bond_angles_degrees": [104.1, 107.8, 110.2, 110.4, 111.5, 112.5], "iao_charge": -0.17}], "distances_between_its_neighbours_angstrom": [4.12, 4.14, 4.16, 4.2, 4.21, 4.27]}, "band_edges_eV": {"HSE06": {"In₀.₅Ga₀.₅As": {"valence": 0.0, "conduction": 0.52}, "amorphous Al₂O₃": {"valence": -4.06, "conduction": 1.38}}, "HISS": {"In₀.₅Ga₀.₅As": {"valence": 0.0, "conduction": 0.84}, "amorphous Al₂O₃": {"valence": -4.66, "conduction": 1.85}}, "TASK": {"In₀.₅Ga₀.₅As": {"valence": 0.0, "conduction": 0.83}, "amorphous Al₂O₃": {"valence": -3.77, "conduction": 2.35}}, "r²SCAN": {"In₀.₅Ga₀.₅As": {"valence": 0.0, "conduction": 0.19}, "amorphous Al₂O₃": {"valence": -3.41, "conduction": 0.96}}, "G₀W₀ from HSE06, in the bulk crystal, on HSE06's scale, with no like correction to the defect's levels": {"known_error": "G₀W₀'s edges aren't shown to be better than the hybrids'. It has no vertex terms or vibrations, its gap of Si is 1.41 eV, or 26% over the 1.12 measured at room temperature, and a start from r²SCAN made seven crystals' gaps 6 to 15% narrower.", "In₀.₅Ga₀.₅As": {"valence": -0.53, "conduction": 0.14}}}, "lowest held charges as the Fermi level rises through the gap of In₀.₅Ga₀.₅As": {"HSE06": ["+1"], "HISS": ["+1"], "TASK": ["+1", "0", "−1"], "r²SCAN": ["+1"]}, "charge_transition_levels": [{"charges": "+3/+2", "eV": {"HSE06": 0.07, "HISS": 0.2, "TASK": -0.32, "r²SCAN": -0.22}, "against In₀.₅Ga₀.₅As": {"in the gap": ["HSE06", "HISS"], "under the valence edge": ["TASK", "r²SCAN"]}, "in_HSE06": {"both_charges_can_be_the_lowest": false, "mass_weighted_distortion_angstrom_root_u": 10.0, "from the edges of In₀.₅Ga₀.₅As, eV": {"over_valence": 0.07, "under_conduction": 0.45}, "from the edges of amorphous Al₂O₃, eV": {"over_valence": 4.13, "under_conduction": 1.31}, "at the fixed atoms of charge +3": {"vertical_level_eV": 0.57, "relaxation_energy_eV": 0.51}, "eV in a cell of twice the area": 0.06}}, {"charges": "+3/+1", "eV": {"HSE06": -0.24, "HISS": -0.09, "TASK": -0.58, "r²SCAN": -0.48}, "against In₀.₅Ga₀.₅As": {"under the valence edge": ["HSE06", "HISS", "TASK", "r²SCAN"]}, "in_HSE06": {"both_charges_can_be_the_lowest": true, "mass_weighted_distortion_angstrom_root_u": 18.0, "note": "The two charges differ in their bonds, so the distortion and any relaxation energy include that rebonding, which may have a barrier.", "from the edges of In₀.₅Ga₀.₅As, eV": {"over_valence": -0.24, "under_conduction": 0.76}, "from the edges of amorphous Al₂O₃, eV": {"over_valence": 3.82, "under_conduction": 1.62}, "eV in a cell of twice the area": -0.24}}, {"charges": "+2/+1", "eV": {"HSE06": -0.55, "HISS": -0.38, "TASK": -0.85, "r²SCAN": -0.74}, "against In₀.₅Ga₀.₅As": {"under the valence edge": ["HSE06", "HISS", "TASK", "r²SCAN"]}, "in_HSE06": {"both_charges_can_be_the_lowest": false, "mass_weighted_distortion_angstrom_root_u": 8.1, "note": "The two charges differ in their bonds, so the distortion and any relaxation energy include that rebonding, which may have a barrier.", "from the edges of In₀.₅Ga₀.₅As, eV": {"over_valence": -0.55, "under_conduction": 1.07}, "from the edges of amorphous Al₂O₃, eV": {"over_valence": 3.51, "under_conduction": 1.92}, "at the fixed atoms of charge +2": {"vertical_level_eV": 0.17, "relaxation_energy_eV": 0.72}, "eV in a cell of twice the area": -0.55}}, {"charges": "+1/0", "eV": {"HSE06": 0.77, "HISS": 0.98, "TASK": 0.65, "r²SCAN": 0.49}, "against In₀.₅Ga₀.₅As": {"over the conduction edge": ["HSE06", "HISS", "r²SCAN"], "in the gap": ["TASK"]}, "in_HSE06": {"both_charges_can_be_the_lowest": false, "mass_weighted_distortion_angstrom_root_u": 5.9, "from the edges of In₀.₅Ga₀.₅As, eV": {"over_valence": 0.77, "under_conduction": -0.25}, "from the edges of amorphous Al₂O₃, eV": {"over_valence": 4.83, "under_conduction": 0.61}, "at the fixed atoms of charge 0": {"vertical_level_eV": 0.3, "relaxation_energy_eV": 0.46}, "eV in a cell of twice the area": 0.82}}, {"charges": "+1/−1", "eV": {"HSE06": 0.72, "HISS": 0.97, "TASK": 0.66, "r²SCAN": 0.47}, "against In₀.₅Ga₀.₅As": {"over the conduction edge": ["HSE06", "HISS", "r²SCAN"], "in the gap": ["TASK"]}, "in_HSE06": {"both_charges_can_be_the_lowest": true, "mass_weighted_distortion_angstrom_root_u": 11.9, "note": "The two charges differ in their bonds, so the distortion and any relaxation energy include that rebonding, which may have a barrier.", "from the edges of In₀.₅Ga₀.₅As, eV": {"over_valence": 0.72, "under_conduction": -0.2}, "from the edges of amorphous Al₂O₃, eV": {"over_valence": 4.78, "under_conduction": 0.65}, "eV in a cell of twice the area": 0.77}}, {"charges": "0/−1", "eV": {"HSE06": 0.68, "HISS": 0.96, "TASK": 0.68, "r²SCAN": 0.45}, "against In₀.₅Ga₀.₅As": {"over the conduction edge": ["HSE06", "HISS", "r²SCAN"], "in the gap": ["TASK"]}, "in_HSE06": {"both_charges_can_be_the_lowest": false, "mass_weighted_distortion_angstrom_root_u": 8.3, "note": "The two charges differ in their bonds, so the distortion and any relaxation energy include that rebonding, which may have a barrier.", "from the edges of In₀.₅Ga₀.₅As, eV": {"over_valence": 0.68, "under_conduction": -0.16}, "from the edges of amorphous Al₂O₃, eV": {"over_valence": 4.74, "under_conduction": 0.7}, "at the fixed atoms of charge 0": {"vertical_level_eV": 0.98, "relaxation_energy_eV": 0.31}, "at the fixed atoms of charge −1": {"vertical_level_eV": 0.34, "relaxation_energy_eV": 0.34}, "eV in a cell of twice the area": 0.72}}, {"charges": "−1/−2", "eV": {"HSE06": 1.1, "HISS": 1.33, "TASK": 1.01, "r²SCAN": 0.79}, "against In₀.₅Ga₀.₅As": {"over the conduction edge": ["HSE06", "HISS", "TASK", "r²SCAN"]}, "in_HSE06": {"both_charges_can_be_the_lowest": false, "mass_weighted_distortion_angstrom_root_u": 20.8, "note": "The two charges differ in their bonds, so the distortion and any relaxation energy include that rebonding, which may have a barrier.", "from the edges of In₀.₅Ga₀.₅As, eV": {"over_valence": 1.1, "under_conduction": -0.58}, "from the edges of amorphous Al₂O₃, eV": {"over_valence": 5.16, "under_conduction": 0.28}, "at the fixed atoms of charge −2": {"vertical_level_eV": 0.46, "relaxation_energy_eV": 0.64}, "eV in a cell of twice the area": 1.09}}, {"charges": "−1/−3", "eV": {"HSE06": 0.91, "HISS": 1.11, "TASK": 0.84, "r²SCAN": 0.65}, "against In₀.₅Ga₀.₅As": {"over the conduction edge": ["HSE06", "HISS", "TASK", "r²SCAN"]}, "in_HSE06": {"both_charges_can_be_the_lowest": true, "mass_weighted_distortion_angstrom_root_u": 23.7, "note": "The two charges differ in their bonds, so the distortion and any relaxation energy include that rebonding, which may have a barrier.", "from the edges of In₀.₅Ga₀.₅As, eV": {"over_valence": 0.91, "under_conduction": -0.39}, "from the edges of amorphous Al₂O₃, eV": {"over_valence": 4.97, "under_conduction": 0.46}}}, {"charges": "−2/−3", "eV": {"HSE06": 0.73, "HISS": 0.89, "TASK": 0.67, "r²SCAN": 0.51}, "against In₀.₅Ga₀.₅As": {"over the conduction edge": ["HSE06", "HISS", "r²SCAN"], "in the gap": ["TASK"]}, "in_HSE06": {"both_charges_can_be_the_lowest": false, "from the edges of In₀.₅Ga₀.₅As, eV": {"over_valence": 0.73, "under_conduction": -0.21}, "from the edges of amorphous Al₂O₃, eV": {"over_valence": 4.79, "under_conduction": 0.65}, "at the fixed atoms of charge −2": {"relaxation_energy_eV": 0.27}, "at the fixed atoms of charge −3": {"vertical_level_eV": 0.55, "relaxation_energy_eV": 0.18}, "eV in a cell of twice the area": 0.91}}], "U = E(q+1) + E(q−1) − 2E(q), in eV, by q": {"+2": {"HSE06": -0.61, "HISS": -0.58, "TASK": -0.53, "r²SCAN": -0.52}, "+1": {"HSE06": 1.31, "HISS": 1.36, "TASK": 1.49, "r²SCAN": 1.23}, "0": {"HSE06": -0.09, "HISS": -0.01, "TASK": 0.03, "r²SCAN": -0.05}, "−1": {"HSE06": 0.42, "HISS": 0.37, "TASK": 0.33, "r²SCAN": 0.34}, "−2": {"HSE06": -0.37, "HISS": -0.43, "TASK": -0.34, "r²SCAN": -0.28}}, "charge_states": [{"charge": "+3", "formation_energy_eV": {"HSE06": 2.58, "HISS": 2.47, "r²SCAN": 3.26}, "in_HSE06": {"net_spin_moment_mu_B": 0, "atoms": [{"atom": "Ga76", "bonds_angstrom": {"As84": 2.371, "As67": 2.412, "As81": 2.443}, "bond_angles_degrees": [113.7, 115.6, 127.8], "iao_charge": 0.23, "iao_charge_in_the_clean_stack": 0.1}, {"atom": "Ga58", "bonds_angstrom": {"As49": 2.4, "As50": 2.406, "As65": 2.409}, "bond_angles_degrees": [117.3, 119.6, 120.2], "iao_charge": 0.25, "iao_charge_in_the_clean_stack": 0.1}, {"atom": "In63", "bonds_angstrom": {"As52": 2.555, "As53": 2.559, "As71": 2.559}, "bond_angles_degrees": [115.4, 118.5, 120.7], "iao_charge": 0.39, "iao_charge_in_the_clean_stack": 0.24}, {"atom": "In77", "bonds_angstrom": {"As82": 2.569, "As69": 2.584, "As85": 2.592}, "bond_angles_degrees": [113.5, 118.8, 125.4], "iao_charge": 0.39, "iao_charge_in_the_clean_stack": 0.24}, {"atom": "Al184", "bonds_angstrom": {"O215": 1.724, "O187": 1.747, "O172": 1.783, "O221": 1.83}, "bond_angles_degrees": [88.6, 90.7, 96.6, 109.6, 128.3, 132.3], "iao_charge": 1.38, "iao_charge_in_the_clean_stack": 1.35}, {"atom": "O214", "bonds_angstrom": {"Al179": 1.796, "Al135": 1.846, "Al113": 1.896}, "bond_angles_degrees": [102.6, 115.3, 124.2], "iao_charge": -0.89, "iao_charge_in_the_clean_stack": -0.86}], "distances_across_the_defect_angstrom": {"In63–In77": 5.0, "Ga58–In63": 5.08, "Ga76–Ga58": 5.18, "Ga76–In77": 5.18, "Ga76–In63": 5.23, "Ga58–In77": 5.29}, "broken_bonds_angstrom": {"Al184–O214": 2.6}, "largest_move_of_a_host_atom_angstrom": {"within 5 Å": 0.65, "beyond": 0.22}, "localised_orbitals": [{"eV": 0.55, "spin": "both", "filling": 0.0, "share_on_the_near_atoms": 0.59, "largest_shares": {"In77": 0.17, "In63": 0.12, "Ga76": 0.1, "Ga58": 0.06}}, {"eV": 1.25, "spin": "both", "filling": 0.0, "share_on_the_near_atoms": 0.41, "largest_shares": {"In63": 0.11, "Ga58": 0.07, "Ga76": 0.03, "As71": 0.03}}, {"eV": 1.41, "spin": "both", "filling": 0.0, "share_on_the_near_atoms": 0.38, "largest_shares": {"Ga76": 0.12, "Ga58": 0.07, "As100": 0.04, "Ga92": 0.03}}], "included_correction_for_periodic_images_eV": 0.4, "near_atoms_angstrom": {"Ga58": [-1.69, -1.77, -1.94], "Ga76": [-1.85, 1.8, 1.8], "In77": [2.03, -1.64, 1.82], "In63": [1.93, 1.79, -1.81], "As82": [-0.03, -2.91, 2.68], "As65": [-2.76, -2.84, -0.06], "As67": [-2.8, 2.93, -0.11], "As84": [-0.08, 2.94, 2.89], "As49": [-2.77, 0.05, -3.07], "As52": [-0.04, 2.9, -3.0], "As81": [-2.85, 0.03, 3.15], "As50": [0.04, -3.01, -3.07], "As69": [3.26, -2.85, -0.1], "As71": [3.22, 3.04, 0.01], "As53": [3.25, -0.01, -3.06], "As85": [3.26, 0.26, 3.08], "Ga74": [-1.32, -4.4, 1.2], "Al135": [-1.08, -0.27, 7.39], "O214": [-1.33, -1.79, 8.41], "Al113": [-2.54, -3.18, 7.98], "Al179": [0.35, -2.31, 8.76], "O172": [0.24, -1.55, 10.45], "O215": [-2.11, 0.55, 10.46], "Al184": [-1.39, -0.95, 10.88], "O187": [-2.87, -1.77, 11.31], "O221": [-0.86, -0.92, 12.63]}}, "change of HSE06's formation energy in a cell of twice the area, eV": 0.05}, {"charge": "+2", "formation_energy_eV": {"HSE06": 2.65, "HISS": 2.67, "r²SCAN": 3.04}, "in_HSE06": {"net_spin_moment_mu_B": 1, "atoms": [{"atom": "Ga76", "bonds_angstrom": {"As84": 2.375, "As67": 2.411, "As81": 2.446}, "bond_angles_degrees": [113.7, 115.6, 126.5], "iao_charge": 0.21, "iao_charge_in_the_clean_stack": 0.1}, {"atom": "Ga58", "bonds_angstrom": {"As49": 2.402, "As65": 2.409, "As50": 2.41}, "bond_angles_degrees": [117.3, 119.3, 119.6], "iao_charge": 0.24, "iao_charge_in_the_clean_stack": 0.1}, {"atom": "In63", "bonds_angstrom": {"As71": 2.606, "As53": 2.613, "As52": 2.644}, "bond_angles_degrees": [107.7, 108.2, 108.7], "iao_charge": 0.2, "iao_charge_in_the_clean_stack": 0.24}, {"atom": "In77", "bonds_angstrom": {"As69": 2.611, "As85": 2.63, "As82": 2.631}, "bond_angles_degrees": [107.1, 114.5, 116.5], "iao_charge": 0.24, "iao_charge_in_the_clean_stack": 0.24}, {"atom": "Al184", "bonds_angstrom": {"O215": 1.726, "O187": 1.748, "O172": 1.784, "O221": 1.846}, "bond_angles_degrees": [87.9, 89.9, 96.4, 108.3, 128.9, 132.7], "iao_charge": 1.37, "iao_charge_in_the_clean_stack": 1.35}, {"atom": "O214", "bonds_angstrom": {"Al179": 1.801, "Al135": 1.856, "Al113": 1.905}, "bond_angles_degrees": [101.8, 114.7, 122.7], "iao_charge": -0.88, "iao_charge_in_the_clean_stack": -0.86}], "distances_across_the_defect_angstrom": {"In63–In77": 3.9, "Ga58–In63": 4.62, "Ga76–In63": 4.73, "Ga76–In77": 4.76, "Ga58–In77": 4.87, "Ga76–Ga58": 5.14}, "broken_bonds_angstrom": {"Al184–O214": 2.53}, "largest_move_of_a_host_atom_angstrom": {"within 5 Å": 0.62, "beyond": 0.18}, "hirshfeld_spins": {"In63": 0.28, "In77": 0.22, "As71": 0.05, "As53": 0.04}, "hyperfine_couplings_MHz": [{"atom": "In63", "isotope": "In-115", "isotropic": 643.1, "principal_values": [560.2, 564.6, 804.6]}, {"atom": "In77", "isotope": "In-115", "isotropic": 306.9, "principal_values": [240.9, 243.1, 436.7]}, {"atom": "As71", "isotope": "As-75", "isotropic": 16.1, "principal_values": [-2.3, -0.3, 50.8]}, {"atom": "As53", "isotope": "As-75", "isotropic": 11.1, "principal_values": [-4.4, -2.8, 40.4]}], "localised_orbitals": [{"eV": -0.64, "spin": "up", "filling": 1.0, "share_on_the_near_atoms": 0.61, "largest_shares": {"In63": 0.19, "In77": 0.16, "As71": 0.04, "As53": 0.04}}, {"eV": 0.14, "spin": "down", "filling": 0.0, "share_on_the_near_atoms": 0.7, "largest_shares": {"In63": 0.21, "In77": 0.2, "Ga76": 0.05, "As71": 0.04}}, {"eV": 0.9, "spin": "up", "filling": 0.0, "share_on_the_near_atoms": 0.39, "largest_shares": {"In63": 0.1, "In77": 0.08, "Ga58": 0.03, "Ga76": 0.03}}, {"eV": 1.08, "spin": "up", "filling": 0.0, "share_on_the_near_atoms": 0.35, "largest_shares": {"Ga58": 0.1, "In63": 0.05, "In77": 0.05, "Ga94": 0.04}}], "included_correction_for_periodic_images_eV": 0.17, "near_atoms_angstrom": {"In63": [1.68, 1.37, -1.39], "In77": [1.81, -1.3, 1.45], "Ga76": [-1.8, 1.78, 1.78], "Ga58": [-1.67, -1.78, -1.92], "As82": [0.01, -2.83, 2.61], "As65": [-2.78, -2.85, -0.07], "As52": [0.03, 2.79, -2.88], "As67": [-2.8, 2.92, -0.09], "As49": [-2.77, 0.03, -3.05], "As84": [-0.08, 2.97, 2.91], "As81": [-2.84, 0.03, 3.14], "As50": [0.05, -3.03, -3.06], "As69": [3.24, -2.84, -0.1], "As71": [3.18, 3.0, -0.02], "As53": [3.22, -0.01, -2.99], "As85": [3.22, 0.27, 3.03], "Ga74": [-1.31, -4.36, 1.22], "Al135": [-1.09, -0.26, 7.38], "O214": [-1.34, -1.76, 8.44], "Al113": [-2.53, -3.17, 7.97], "Al179": [0.36, -2.29, 8.75], "O172": [0.25, -1.55, 10.45], "O215": [-2.11, 0.56, 10.46], "Al184": [-1.39, -0.96, 10.84], "O187": [-2.86, -1.77, 11.3], "O221": [-0.87, -0.91, 12.61]}}, "change of HSE06's formation energy in a cell of twice the area, eV": 0.04}, {"charge": "+1", "formation_energy_eV": {"HSE06": 2.1, "HISS": 2.29, "r²SCAN": 2.31}, "in_HSE06": {"net_spin_moment_mu_B": 0, "atoms": [{"atom": "Ga76", "bonds_angstrom": {"As84": 2.378, "As67": 2.411, "As81": 2.446}, "bond_angles_degrees": [114.0, 115.7, 125.8], "iao_charge": 0.21, "iao_charge_in_the_clean_stack": 0.1}, {"atom": "Ga58", "bonds_angstrom": {"As49": 2.405, "As65": 2.408, "As50": 2.413}, "bond_angles_degrees": [117.5, 118.8, 119.8], "iao_charge": 0.24, "iao_charge_in_the_clean_stack": 0.1}, {"atom": "In63", "bonds_angstrom": {"As71": 2.662, "As53": 2.681, "As52": 2.74, "In77": 3.038}, "bond_angles_degrees": [98.0, 98.3, 99.5, 100.9, 102.0, 149.5], "iao_charge": 0.12, "iao_charge_in_the_clean_stack": 0.24}, {"atom": "In77", "bonds_angstrom": {"As69": 2.672, "As85": 2.705, "As82": 2.715, "In63": 3.038}, "bond_angles_degrees": [98.0, 99.2, 101.3, 104.7, 105.0, 143.6], "iao_charge": 0.12, "iao_charge_in_the_clean_stack": 0.24}], "distances_across_the_defect_angstrom": {"In63–In77": 3.04, "Ga58–In63": 4.37, "Ga76–In77": 4.44, "Ga76–In63": 4.45, "Ga58–In77": 4.52, "Ga76–Ga58": 5.15}, "new_bonds_angstrom": {"In63–In77": 3.04}, "largest_move_of_a_host_atom_angstrom": {"within 5 Å": 0.62, "beyond": 0.22}, "localised_orbitals": [{"eV": 1.24, "spin": "both", "filling": 0.0, "share_on_the_near_atoms": 0.37, "largest_shares": {"Ga58": 0.09, "In63": 0.07, "Ga94": 0.07, "In77": 0.05}}], "included_correction_for_periodic_images_eV": 0.05, "near_atoms_angstrom": {"In63": [1.53, 1.09, -1.09], "In77": [1.6, -1.0, 1.11], "Ga76": [-1.79, 1.78, 1.79], "Ga58": [-1.66, -1.79, -1.91], "As82": [0.07, -2.74, 2.53], "As52": [0.08, 2.69, -2.77], "As65": [-2.78, -2.87, -0.07], "As67": [-2.8, 2.92, -0.08], "As49": [-2.77, 0.03, -3.03], "As84": [-0.07, 2.98, 2.92], "As81": [-2.83, 0.03, 3.14], "As69": [3.21, -2.79, -0.05], "As50": [0.06, -3.04, -3.05], "As71": [3.14, 2.95, -0.07], "As53": [3.18, 0.02, -2.92], "As85": [3.16, 0.22, 2.96], "Ga74": [-1.28, -4.33, 1.24]}}, "change of HSE06's formation energy in a cell of twice the area, eV": 0.04}, {"charge": "0", "formation_energy_eV": {"HSE06": 2.86, "HISS": 3.26, "r²SCAN": 2.8}, "in_HSE06": {"net_spin_moment_mu_B": 1, "atoms": [{"atom": "Ga76", "bonds_angstrom": {"As84": 2.385, "As67": 2.41, "As81": 2.449}, "bond_angles_degrees": [114.0, 115.7, 125.9], "iao_charge": 0.21, "iao_charge_in_the_clean_stack": 0.1}, {"atom": "Ga58", "bonds_angstrom": {"As50": 2.486, "As49": 2.489, "As65": 2.492}, "bond_angles_degrees": [107.2, 107.7, 110.0], "iao_charge": 0.0, "iao_charge_in_the_clean_stack": 0.1}, {"atom": "In63", "bonds_angstrom": {"As53": 2.689, "As71": 2.695, "As52": 2.74, "In77": 3.006}, "bond_angles_degrees": [96.5, 97.4, 98.2, 100.6, 102.0, 151.4], "iao_charge": 0.12, "iao_charge_in_the_clean_stack": 0.24}, {"atom": "In77", "bonds_angstrom": {"As69": 2.672, "As82": 2.718, "As85": 2.725, "In63": 3.006}, "bond_angles_degrees": [98.4, 99.6, 102.2, 104.1, 104.2, 143.2], "iao_charge": 0.14, "iao_charge_in_the_clean_stack": 0.24}], "distances_across_the_defect_angstrom": {"In63–In77": 3.01, "Ga58–In63": 3.71, "Ga58–In77": 3.92, "Ga76–In63": 4.42, "Ga76–In77": 4.44, "Ga76–Ga58": 4.69}, "new_bonds_angstrom": {"In63–In77": 3.01}, "largest_move_of_a_host_atom_angstrom": {"within 5 Å": 0.62, "beyond": 0.24}, "hirshfeld_spins": {"Ga58": 0.35, "As49": 0.06, "As50": 0.06, "In63": 0.05}, "hyperfine_couplings_MHz": [{"atom": "Ga58", "isotope": "Ga-69", "isotropic": 1881.5, "principal_values": [1812.5, 1814.8, 2017.3]}, {"atom": "In63", "isotope": "In-115", "isotropic": 235.2, "principal_values": [219.8, 229.7, 256.0]}, {"atom": "In77", "isotope": "In-115", "isotropic": 234.2, "principal_values": [220.7, 229.8, 252.1]}, {"atom": "As50", "isotope": "As-75", "isotropic": 148.1, "principal_values": [129.7, 134.4, 180.1]}], "localised_orbitals": [{"eV": 0.32, "spin": "up", "filling": 1.0, "share_on_the_near_atoms": 0.62, "largest_shares": {"Ga58": 0.28, "As49": 0.06, "As50": 0.06, "As65": 0.05}}, {"eV": 1.06, "spin": "down", "filling": 0.0, "share_on_the_near_atoms": 0.38, "largest_shares": {"Ga58": 0.17, "As50": 0.03, "In63": 0.03, "As49": 0.03}}], "included_correction_for_periodic_images_eV": 0.0, "near_atoms_angstrom": {"In63": [1.47, 1.03, -1.1], "In77": [1.58, -1.02, 1.09], "Ga58": [-1.26, -1.44, -1.58], "Ga76": [-1.8, 1.78, 1.79], "As82": [0.06, -2.74, 2.54], "As52": [0.07, 2.7, -2.77], "As65": [-2.73, -2.82, -0.12], "As49": [-2.73, -0.01, -3.0], "As67": [-2.81, 2.93, -0.07], "As84": [-0.07, 2.97, 2.92], "As81": [-2.84, 0.02, 3.13], "As50": [0.03, -3.01, -3.01], "As69": [3.2, -2.8, -0.06], "As71": [3.11, 2.92, -0.1], "As53": [3.17, 0.01, -2.92], "As85": [3.15, 0.21, 2.95], "Ga74": [-1.32, -4.3, 1.23]}}, "change of HSE06's formation energy in a cell of twice the area, eV": 0.09, "higher_forms_without_the_electronic_search": {"r²SCAN": [{"eV_higher": 0.12, "net_spin_moment_mu_B": 1, "new_bonds_angstrom": {"In63–In77": 3.02}}]}}, {"charge": "−1", "formation_energy_eV": {"HSE06": 3.54, "HISS": 4.23, "r²SCAN": 3.25}, "in_HSE06": {"net_spin_moment_mu_B": 0, "atoms": [{"atom": "Ga76", "bonds_angstrom": {"As84": 2.389, "As67": 2.415, "As81": 2.454}, "bond_angles_degrees": [114.6, 116.0, 125.0], "iao_charge": 0.21, "iao_charge_in_the_clean_stack": 0.1}, {"atom": "Ga58", "bonds_angstrom": {"As49": 2.513, "As50": 2.527, "As65": 2.593, "In63": 2.861}, "bond_angles_degrees": [98.2, 100.6, 104.5, 107.7, 108.6, 135.2], "iao_charge": -0.07, "iao_charge_in_the_clean_stack": 0.1}, {"atom": "In63", "bonds_angstrom": {"As53": 2.753, "As52": 2.802, "Ga58": 2.861, "In77": 2.953}, "bond_angles_degrees": [87.1, 93.8, 95.4, 102.6, 106.0, 162.1], "iao_charge": 0.08, "iao_charge_in_the_clean_stack": 0.24}, {"atom": "In77", "bonds_angstrom": {"As85": 2.674, "As69": 2.687, "As82": 2.719, "In63": 2.953}, "bond_angles_degrees": [96.6, 97.0, 107.8, 108.9, 113.6, 128.3], "iao_charge": 0.12, "iao_charge_in_the_clean_stack": 0.24}, {"atom": "As71", "bonds_angstrom": {"Ga80": 2.451, "Ga64": 2.505, "In79": 2.615}, "bond_angles_degrees": [101.7, 102.6, 105.0], "iao_charge": -0.2, "iao_charge_in_the_clean_stack": -0.17}], "distances_across_the_defect_angstrom": {"Ga58–In63": 2.86, "In63–In77": 2.95, "Ga58–In77": 4.01, "Ga76–In63": 4.21, "Ga76–In77": 4.46, "Ga76–Ga58": 4.6}, "new_bonds_angstrom": {"Ga58–In63": 2.86, "In63–In77": 2.95}, "broken_bonds_angstrom": {"In63–As71": 3.03}, "largest_move_of_a_host_atom_angstrom": {"within 5 Å": 1.09, "beyond": 0.27}, "localised_orbitals": [{"eV": 0.38, "spin": "both", "filling": 1.0, "share_on_the_near_atoms": 0.63, "largest_shares": {"Ga58": 0.17, "In77": 0.1, "In63": 0.09, "As49": 0.06}}], "included_correction_for_periodic_images_eV": 0.01, "near_atoms_angstrom": {"In63": [1.05, 0.65, -1.12], "Ga58": [-1.07, -1.2, -1.64], "In77": [1.69, -0.99, 1.25], "Ga76": [-1.77, 1.78, 1.8], "As65": [-2.61, -2.7, -0.19], "As82": [0.09, -2.75, 2.57], "As52": [0.04, 2.68, -2.76], "As67": [-2.8, 2.91, -0.07], "As71": [3.0, 2.78, -0.23], "As49": [-2.79, -0.02, -3.05], "As84": [-0.04, 2.99, 2.93], "As53": [3.07, -0.01, -2.86], "As81": [-2.82, 0.01, 3.13], "As69": [3.2, -2.81, -0.03], "As50": [0.0, -3.02, -3.03], "As85": [3.25, 0.25, 3.03], "Ga74": [-1.3, -4.27, 1.2], "In79": [1.71, 4.38, 1.39], "Ga80": [4.48, 1.56, 1.29], "Ga64": [4.5, 4.39, -1.43]}}, "change of HSE06's formation energy in a cell of twice the area, eV": 0.13, "higher_forms_without_the_electronic_search": {"HSE06": [{"eV_higher": 0.04, "net_spin_moment_mu_B": 0, "new_bonds_angstrom": {"Ga58–In77": 2.86, "In63–In77": 2.92}, "broken_bonds_angstrom": {"In77–As85": 3.18}}], "r²SCAN": [{"eV_higher": 0.04, "net_spin_moment_mu_B": 0, "new_bonds_angstrom": {"Ga58–In77": 2.87, "In63–In77": 2.92}, "broken_bonds_angstrom": {"In77–As85": 3.15}}, {"eV_higher": 0.22, "net_spin_moment_mu_B": 0, "new_bonds_angstrom": {"In63–In77": 3.02}}]}}, {"charge": "−2", "formation_energy_eV": {"HSE06": 4.64, "HISS": 5.55, "r²SCAN": 4.04}, "in_HSE06": {"net_spin_moment_mu_B": 1, "atoms": [{"atom": "Ga76", "bonds_angstrom": {"As84": 2.443, "As81": 2.532, "As67": 2.54, "In77": 2.981}, "bond_angles_degrees": [100.8, 104.4, 106.2, 109.8, 112.4, 122.4], "iao_charge": 0.01, "iao_charge_in_the_clean_stack": 0.1}, {"atom": "Ga58", "bonds_angstrom": {"As65": 2.484, "As50": 2.503, "As49": 2.559, "In77": 2.728}, "bond_angles_degrees": [101.1, 104.0, 104.7, 109.1, 110.4, 126.5], "iao_charge": -0.05, "iao_charge_in_the_clean_stack": 0.1}, {"atom": "In63", "bonds_angstrom": {"As71": 2.607, "As53": 2.668, "As52": 2.686, "In77": 2.933}, "bond_angles_degrees": [103.1, 104.8, 105.5, 106.4, 113.5, 121.9], "iao_charge": 0.15, "iao_charge_in_the_clean_stack": 0.24}, {"atom": "In77", "bonds_angstrom": {"Ga58": 2.728, "As82": 2.81, "In63": 2.933, "Ga76": 2.981}, "bond_angles_degrees": [87.1, 90.1, 94.3, 98.8, 100.2, 167.6], "iao_charge": 0.03, "iao_charge_in_the_clean_stack": 0.24}, {"atom": "As69", "bonds_angstrom": {"Ga62": 2.451, "Ga78": 2.505, "In61": 2.628}, "bond_angles_degrees": [101.5, 103.3, 105.5], "iao_charge": -0.18, "iao_charge_in_the_clean_stack": -0.17}, {"atom": "As85", "bonds_angstrom": {"Ga94": 2.438, "Ga80": 2.464, "In95": 2.648}, "bond_angles_degrees": [104.9, 105.6, 111.4], "iao_charge": -0.21, "iao_charge_in_the_clean_stack": -0.17}], "distances_across_the_defect_angstrom": {"Ga58–In77": 2.73, "In63–In77": 2.93, "Ga76–In77": 2.98, "Ga58–In63": 4.01, "Ga76–In63": 4.08, "Ga76–Ga58": 4.19}, "new_bonds_angstrom": {"Ga58–In77": 2.73, "In63–In77": 2.93, "Ga76–In77": 2.98}, "broken_bonds_angstrom": {"As69–In77": 3.18, "In77–As85": 3.44}, "largest_move_of_a_host_atom_angstrom": {"within 5 Å": 1.6, "beyond": 0.25}, "hirshfeld_spins": {"Ga76": 0.19, "In63": 0.13, "In77": 0.12, "As81": 0.06}, "hyperfine_couplings_MHz": [{"atom": "In63", "isotope": "In-115", "isotropic": 1304.1, "principal_values": [1257.2, 1263.8, 1391.2]}, {"atom": "Ga76", "isotope": "Ga-69", "isotropic": 812.2, "principal_values": [763.4, 767.0, 906.4]}, {"atom": "In77", "isotope": "In-115", "isotropic": -345.6, "principal_values": [-402.0, -387.3, -247.4]}, {"atom": "As81", "isotope": "As-75", "isotropic": 155.7, "principal_values": [136.8, 142.3, 188.1]}], "localised_orbitals": [{"eV": 0.28, "spin": "up", "filling": 1.0, "share_on_the_near_atoms": 0.63, "largest_shares": {"Ga58": 0.16, "In77": 0.12, "As85": 0.05, "As50": 0.05}}, {"eV": 0.36, "spin": "down", "filling": 1.0, "share_on_the_near_atoms": 0.64, "largest_shares": {"Ga58": 0.17, "In77": 0.13, "In63": 0.06, "As65": 0.05}}, {"eV": 0.5, "spin": "up", "filling": 1.0, "share_on_the_near_atoms": 0.64, "largest_shares": {"Ga76": 0.13, "In63": 0.12, "In77": 0.09, "As69": 0.06}}, {"eV": 1.05, "spin": "down", "filling": 0.0, "share_on_the_near_atoms": 0.59, "largest_shares": {"Ga76": 0.14, "In63": 0.1, "In77": 0.1, "As81": 0.04}}], "included_correction_for_periodic_images_eV": 0.09, "near_atoms_angstrom": {"In77": [0.52, -0.75, 0.58], "In63": [1.63, 1.29, -1.21], "Ga58": [-1.17, -1.58, -1.39], "Ga76": [-1.33, 1.36, 1.59], "As82": [0.02, -2.72, 2.52], "As49": [-2.63, -0.09, -2.88], "As67": [-2.69, 2.84, 0.03], "As52": [0.07, 2.77, -2.82], "As69": [3.03, -2.64, 0.06], "As65": [-2.81, -2.92, -0.09], "As85": [3.01, 0.03, 2.83], "As84": [-0.1, 2.94, 3.0], "As81": [-2.79, 0.01, 3.15], "As50": [0.03, -3.08, -2.99], "As53": [3.21, 0.0, -2.93], "As71": [3.2, 2.99, -0.01], "Ga74": [-1.35, -4.34, 1.28], "In61": [1.7, -4.37, -1.41], "Ga80": [4.47, 1.44, 1.43], "In95": [1.54, 1.49, 4.47], "Ga62": [4.56, -1.51, -1.48], "Ga78": [4.54, -4.15, 1.37], "Ga94": [4.51, -1.23, 4.28]}}, "change of HSE06's formation energy in a cell of twice the area, eV": 0.13, "higher_forms_without_the_electronic_search": {"HSE06": [{"eV_higher": 0.05, "net_spin_moment_mu_B": 1, "new_bonds_angstrom": {"Ga58–In63": 2.86, "In63–In77": 2.96}}], "r²SCAN": [{"eV_higher": 0.06, "net_spin_moment_mu_B": 1, "new_bonds_angstrom": {"Ga58–In63": 2.87, "In63–In77": 2.96}}, {"eV_higher": 0.39, "net_spin_moment_mu_B": 1, "new_bonds_angstrom": {"Ga58–Ga76": 2.43, "In63–Ga76": 2.64, "Ga76–In77": 2.72}, "broken_bonds_angstrom": {"As67–Ga76": 3.89, "Ga76–As81": 4.23, "Ga76–As84": 4.1}}]}}, {"charge": "−3", "formation_energy_eV": {"HSE06": 5.37, "HISS": 6.45, "r²SCAN": 4.54}, "in_HSE06": {"net_spin_moment_mu_B": 0, "atoms": [{"atom": "Ga76", "bonds_angstrom": {"As84": 2.461, "As81": 2.514, "As67": 2.565, "In77": 2.656}, "bond_angles_degrees": [101.8, 105.6, 106.7, 112.5, 113.8, 116.3], "iao_charge": -0.04, "iao_charge_in_the_clean_stack": 0.1}, {"atom": "Ga58", "bonds_angstrom": {"As65": 2.485, "As50": 2.499, "As49": 2.54, "In77": 2.665}, "bond_angles_degrees": [99.0, 106.0, 106.9, 109.6, 115.0, 119.4], "iao_charge": -0.04, "iao_charge_in_the_clean_stack": 0.1}, {"atom": "In63", "bonds_angstrom": {"As71": 2.626, "As53": 2.656, "As52": 2.726, "In77": 2.821}, "bond_angles_degrees": [101.5, 102.9, 104.1, 114.5, 115.2, 116.7], "iao_charge": 0.1, "iao_charge_in_the_clean_stack": 0.24}, {"atom": "In77", "bonds_angstrom": {"Ga76": 2.656, "Ga58": 2.665, "In63": 2.821, "As82": 2.916}, "bond_angles_degrees": [93.1, 99.6, 99.7, 100.6, 105.4, 152.1], "iao_charge": 0.0, "iao_charge_in_the_clean_stack": 0.24}, {"atom": "As69", "bonds_angstrom": {"Ga62": 2.443, "Ga78": 2.462, "In61": 2.624}, "bond_angles_degrees": [100.1, 103.4, 104.2], "iao_charge": -0.22, "iao_charge_in_the_clean_stack": -0.17}, {"atom": "As85", "bonds_angstrom": {"Ga94": 2.428, "Ga80": 2.471, "In95": 2.65}, "bond_angles_degrees": [105.4, 105.6, 110.9], "iao_charge": -0.2, "iao_charge_in_the_clean_stack": -0.17}], "distances_across_the_defect_angstrom": {"Ga76–In77": 2.66, "Ga58–In77": 2.66, "In63–In77": 2.82, "Ga58–In63": 3.98, "Ga76–In63": 4.18, "Ga76–Ga58": 4.23}, "new_bonds_angstrom": {"Ga58–In77": 2.66, "In63–In77": 2.82, "Ga76–In77": 2.66}, "broken_bonds_angstrom": {"As69–In77": 3.61, "In77–As85": 3.64}, "largest_move_of_a_host_atom_angstrom": {"within 5 Å": 1.95, "beyond": 0.28}, "localised_orbitals": [{"eV": 0.42, "spin": "both", "filling": 1.0, "share_on_the_near_atoms": 0.62, "largest_shares": {"Ga58": 0.15, "In77": 0.13, "Ga76": 0.06, "As85": 0.04}}, {"eV": 0.6, "spin": "both", "filling": 1.0, "share_on_the_near_atoms": 0.64, "largest_shares": {"In63": 0.14, "In77": 0.12, "Ga76": 0.08, "As69": 0.06}}], "included_correction_for_periodic_images_eV": 0.22, "near_atoms_angstrom": {"In77": [0.22, -0.51, 0.54], "In63": [1.66, 1.17, -1.21], "Ga58": [-1.21, -1.58, -1.44], "Ga76": [-1.38, 1.29, 1.67], "As82": [0.05, -2.67, 2.49], "As67": [-2.67, 2.82, 0.07], "As52": [0.11, 2.74, -2.81], "As49": [-2.64, -0.07, -2.9], "As65": [-2.8, -2.92, -0.08], "As69": [3.09, -2.65, 0.11], "As85": [3.0, 0.02, 2.81], "As84": [-0.14, 2.93, 3.03], "As50": [0.06, -3.08, -2.97], "As81": [-2.85, 0.0, 3.25], "As71": [3.19, 2.96, -0.04], "As53": [3.28, -0.03, -2.94], "Ga74": [-1.33, -4.33, 1.31], "In61": [1.74, -4.36, -1.35], "Ga80": [4.47, 1.44, 1.43], "In95": [1.54, 1.49, 4.46], "Ga62": [4.59, -1.55, -1.47], "Ga94": [4.49, -1.27, 4.23], "Ga78": [4.57, -4.2, 1.32]}}, "change of HSE06's formation energy in a cell of twice the area, eV": 0.3, "higher_forms_without_the_electronic_search": {"r²SCAN": [{"eV_higher": 0.29, "net_spin_moment_mu_B": 0, "new_bonds_angstrom": {"Ga58–Ga76": 2.42, "In63–Ga76": 2.56, "Ga76–In77": 2.58}, "broken_bonds_angstrom": {"As67–Ga76": 3.97, "Ga76–As81": 4.31, "Ga76–As84": 4.1}}]}}], "charges_tried_and_not_held": {"r²SCAN": {"−4": "the charge or a change of bonds went elsewhere in the stack"}}, "agreement_of_the_functionals": {"formation_energies_of_one_sign": "7 of 7"}, "run_times": ["r²SCAN relaxation in our DFT code, 49 runs (246 to 247 atoms): 162 to 3,071 s each on 16 vCPUs (AMD EPYC, AMD EPYC 9755, Intel Xeon, Intel Xeon 6975P-C).", "search of the defect's forms with the learned potential PET-MAD, 2 runs (246 atoms): 231 to 436 s each on 16 vCPUs (AMD EPYC, Intel Xeon).", "r²SCAN single point with a search for lower states in our DFT code, 8 runs (246 to 247 atoms): 108 to 383 s each on 32 vCPUs (AMD EPYC, Intel Xeon).", "r²SCAN rough single points on the proposed forms in our DFT code, 6 runs (246 atoms): 172 to 410 s each on 16 vCPUs (AMD EPYC, AMD EPYC 9755, Intel Xeon).", "relaxations with a learned potential, and not DFT, 14 runs (246 atoms): 4 to 16 s each on one shared H100.", "HSE06 relaxation in our DFT code, 11 runs (246 to 247 atoms): 278 to 1,494 s each on 32 vCPUs (AMD EPYC, Intel Xeon).", "HSE06 single point with a search for lower states in our DFT code (247 atoms): 54 s on one H200.", "HSE06 single point with a search for lower states in our DFT code, 15 runs (246 atoms): 52 to 68 s each on one H100.", "HISS single point with a search for lower states in our DFT code, 7 runs (246 atoms): 67 to 103 s each on one H100.", "HISS single point with a search for lower states in our DFT code (247 atoms): 81 s on one H200.", "TASK single point with a search for lower states in our DFT code, 7 runs (246 atoms): 16 to 23 s each on one H100.", "TASK single point with a search for lower states in our DFT code (247 atoms): 102 s on 32 vCPUs (AMD EPYC).", "r²SCAN relaxation in our DFT code (247 atoms): 16 s on one H100.", "HSE06 relaxation in our DFT code (494 atoms): 60 s on one H200.", "HSE06 relaxation in our DFT code, 7 runs (493 atoms): 60 to 187 s each on one H100."]}